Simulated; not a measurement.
{"formula": "Th7Fe3", "space_group": "P6_3mc", "property": "plasma frequency and Fermi velocity", "method": {"name": "r²SCAN", "program": "The DFT code and BoltzTraP2 26.3.1", "known_error": "In our tests on 28 metals, its plasma frequencies missed the measured ones by 13% in the median and were mostly too high, most of all in the magnets Fe and FeSn, at 1.7 and 2.6 times the measured."}, "notes": ["BoltzTraP2 interpolated the bands from 1020 irreducible k-points. The sums over the Fermi surface are at 300 K, without spin–orbit coupling. The plasma frequency is Drude's, unscreened. All electrons are taken to have one mean free path λ, which isn't calculated. Correlations that make electrons heavier are left out.", "These are the figures of the magnetic order that is given, and can change much with that order.", "The remaining notes are on the crystal's structure and ground state.", "r²SCAN puts the magnetic metals Cr, Fe and Co too low in energy beside many of their compounds, so one that has been made can seem unstable, most of all where that element is among its competing phases.", "r²SCAN can give a metal moments that are too large, or that the real one lacks, and can choose the wrong order."], "values": {"plasma_frequency_eV": 1.82, "rms_fermi_velocity_1e5_m_per_s": 1.75, "resistivity_times_mean_free_path_1e-16_ohm_m2": 28.3, "lowest_plasma_frequency_eV": 1.61, "highest_plasma_frequency_eV": 1.92, "resistivity_times_mean_free_path_along_best_axis_1e-16_ohm_m2": 26.6, "resistivity_times_mean_free_path_along_worst_axis_1e-16_ohm_m2": 32.5}, "structure": {"cell": {"a": 9.642, "c": 6.283}, "sites": [["Th", "2b", "1/3", "2/3", 0], ["Th", "6c", 0.1241, 0.8759, 0.2275], ["Th", "6c", 0.4581, 0.5419, 0.5262], ["Fe", "6c", 0.1828, 0.8172, 0.765]], "relaxed_in": "r²SCAN", "starting_structure": "a calculated one from the Materials Project"}, "ground_state": {"method": "r²SCAN", "program": "dft", "energy_above_hull_meV_per_atom": 73, "magnetic_order": "antiferromagnetic"}, "notes_on_the_results": {"notes": ["The plasma frequency is 1.92 eV in the ab plane and 1.61 along c, with a root mean square of 1.82. On their own k-mesh, these sums have 1.05 states per eV and atom at the Fermi level.", "The resistivity times λ is 26.6 × 10⁻¹⁶ Ω m² in the ab plane and 32.5 along c, with a harmonic mean of 28.3."]}, "run_times": {"this_property": ["r²SCAN single point with band energies, 12 runs (20 atoms, 200 k-points, spin-polarised): from 2.0 min (bands at 31 k-points) to 6.8 min (bands at 320 k-points) on 16 vCPUs (AMD EPYC), summing to 55 min.", "BoltzTraP2, band interpolation and Boltzmann transport, 5 runs (20 atoms): from 4 s (34 bands, 31 irreducible k-points) to 12 s (34 bands, 1,020 irreducible k-points) on 4 vCPUs (AMD EPYC), summing to 32 s.", "Together these used 15 vCPU-hours."]}}